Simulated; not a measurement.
{"material": "amorphous Hf₉₃Al₇ oxide", "nominal_atomic_percent": {"Al": 2.36, "Hf": 31.37, "O": 66.27}, "how_its_cells_were_made": "The learned potential PET-MAD-S 1.6 cooled 6 melts of about 100 atoms (starting temperature 4300 to 4500 K) at 94 to 99 K/ps, with its pressure corrected to DFT's, to 45% of their starting temperature, and then to 300 K in a few ps. VASP, in r²SCAN+rVV10 without spin, then relaxed each glass's atoms and volume at 0 K. Springs kept the hot anions from pairing. So fast a quench leaves more disorder than a real glass has, and the composition may really crystallise or unmix.", "cell": "Number 3 of 6. One cell's values scatter about the glass's.", "atoms_in_the_cell": {"Al": 2, "Hf": 31, "O": 65}, "structure": {"method": "A learned potential's quench, last relaxed in r²SCAN+rVV10 by our DFT code.", "cubic_cell_side_angstrom": 10.605, "positions_angstrom": {"Al": [[8.33, 2.82, 5.17], [1.58, 3.74, 7.31]], "Hf": [[9.94, 7.7, 3.97], [5.85, 8.96, 7.69], [3.12, 8.7, 9.8], [2.67, 9.55, 2.53], [8.56, 7.53, 8.78], [2.19, 2.24, 4.43], [0.5, 1.01, 9.24], [0.31, 1.68, 1.99], [4.95, 0.42, 4.92], [1.25, 10.09, 5.56], [7.52, 1.01, 9.61], [7.81, 10.59, 3.65], [9.27, 4.06, 9.5], [4.44, 6.03, 7.3], [6.67, 7.52, 4.38], [9.46, 9.52, 0.77], [1.45, 7.05, 7.5], [5.86, 8.94, 0.61], [9.29, 5.34, 6.43], [4.57, 6.28, 1.87], [2.39, 6.51, 4.17], [5.81, 3.71, 10.39], [10.52, 4.55, 3.38], [3.49, 0.84, 8.01], [8.9, 10.32, 6.92], [7.57, 4.58, 2.23], [2.17, 4.07, 10.22], [0.8, 6.87, 0.74], [6.0, 3.3, 7.3], [5.27, 3.83, 4.13], [4.5, 1.61, 1.68]], "O": [[6.09, 5.48, 0.81], [0.31, 0.17, 0.49], [9.27, 10.03, 9.13], [2.41, 0.97, 2.07], [1.91, 2.41, 8.44], [9.03, 5.85, 2.76], [8.34, 5.56, 8.45], [10.1, 7.05, 7.43], [2.47, 5.03, 8.25], [7.89, 8.59, 7.19], [3.78, 3.05, 0.27], [9.48, 3.19, 2.34], [0.2, 5.08, 10.43], [9.27, 0.38, 2.36], [9.87, 9.33, 5.37], [4.39, 7.61, 0.3], [2.85, 6.47, 6.1], [5.61, 3.4, 2.06], [9.8, 3.77, 5.07], [10.52, 4.2, 7.71], [10.33, 8.27, 2.07], [6.0, 1.63, 0.24], [6.13, 5.7, 3.48], [3.67, 5.1, 3.48], [3.22, 10.21, 4.36], [6.74, 8.09, 9.45], [0.13, 0.5, 7.19], [4.06, 2.18, 3.72], [6.06, 0.7, 3.09], [2.24, 10.51, 9.29], [2.6, 1.13, 6.17], [1.99, 8.55, 0.93], [6.06, 7.9, 2.28], [7.95, 3.95, 0.38], [4.71, 2.24, 8.39], [4.05, 7.76, 8.23], [8.17, 8.63, 3.44], [4.34, 10.1, 1.43], [7.15, 2.97, 8.95], [6.39, 9.57, 4.98], [1.38, 3.28, 2.89], [1.6, 7.38, 9.42], [1.03, 6.14, 2.68], [7.3, 3.42, 3.91], [0.3, 6.1, 5.08], [4.84, 9.92, 9.36], [5.1, 4.64, 6.0], [1.8, 8.89, 7.02], [5.31, 4.82, 8.67], [9.31, 2.0, 9.37], [5.7, 7.32, 6.29], [4.63, 10.28, 6.79], [8.38, 1.07, 5.31], [1.34, 8.49, 4.12], [5.69, 2.18, 5.63], [0.86, 2.58, 0.16], [7.53, 10.13, 0.56], [3.6, 7.7, 3.1], [9.65, 7.66, 10.42], [0.7, 0.94, 4.09], [7.86, 3.79, 6.56], [1.98, 3.76, 5.64], [8.31, 6.67, 5.18], [2.73, 5.62, 0.74], [7.08, 0.33, 7.83]]}}, "density": {"method": "The volume that VASP's r²SCAN+rVV10 gave after the learned potential's quench.", "known_error": "It was 4% from the measured density (root mean square) in 45 oxide glasses and dense films.", "g_per_cm3": 9.23}, "thermal_conductivity": {"method": "Calculated by the harmonic theory of Allen and Feldman, in r²SCAN+rVV10 without spin, by our plane-wave PAW DFT code. That relaxed the cell's atoms again at its volume, to 0.003 eV/Å, and found its force constants by perturbation theory, at 500 eV and Γ. They were interpolated to 4×4×4 wavevectors, with the long-ranged forces of the Born charges. A mode's diffusivity sums its couplings to the others by the heat flux, and we gave that sum's delta function a Gaussian's standard deviation of 1.1 meV, which is four spacings of the lower half of the modes. The modes have Bose–Einstein statistics, and the structure is frozen at every temperature. Anharmonicity, the long free paths of sound waves, any electrons' heat and a film's interfaces are left out.", "known_error": "It usually reads low, and it failed its check on films. For about 55 bulk oxide glasses at room temperature, it gave a median 0.8 of the measured value, and 0.65 to 1.1 for eight in ten. About a quarter of those were measured as diffusivities, which we multiplied by our own heat capacities. For 19 oxide and nitride films the median was 0.8 too, but that range was 0.5 to 1.6, and it predicted the changes between one laboratory's films no better than assuming none. In–Zn and In–Ga–Zn oxides read 0.45 to 0.75, and no oxide of Hf or Zr could be checked. Other temperatures are nearly unchecked, and the cold values can be much lower still, as Si₃N₄'s was at 100 K.", "cautions": ["Some of these results are doubtful; see the notes after them."], "at_300_k_w_per_m_k": 0.89, "along_x_y_and_z_at_300_k_w_per_m_k": [0.921, 0.861, 0.89], "by_temperature_w_per_m_k": {"100 K": 0.447, "150 K": 0.61, "200 K": 0.733, "250 K": 0.824, "300 K": 0.89, "400 K": 0.974, "500 K": 1.02, "600 K": 1.05}, "notes_on_the_results": {"cautions": ["In this cell, some interpolated modes away from Γ are imaginary, and are left out."]}}, "dielectric_response": {"method": "Perturbation theory in r²SCAN+rVV10 by our DFT code, on a shifted 2×2×2 mesh, with the ions' part from the harmonic modes at Γ. One soft mode can dominate that part in a cell.", "known_error": "These weren't themselves checked against measurements. In 356 oxide cells both constants were a median 2% above those of a method in VASP, whose static constant erred by about 25% against measured oxides. That one was 1.6 to 1.8 times too high for five of nine films with much La or Zr, and only 0.4 to 0.6 of the four highest measured constants, those of Nb₂O₅, SrTa₂O₆, LaLuO₃ and a bismuth borate.", "electronic_dielectric_constant": 4.35, "static_dielectric_constant": 21.1, "mean_born_charges_e": {"Al": 2.92, "Hf": 5.03, "O": -2.49}}, "run_times": ["r²SCAN+rVV10 relaxation, perturbation theory with a field and Allen–Feldman sums in our DFT code (98 atoms): 740 s on 16 vCPUs (AMD EPYC)."]}